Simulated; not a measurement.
{"formula": "Sm2Zr2O7", "space_group": "Fd-3m", "property": "surface energy and band edges", "of": {"face": "(1 1 1)", "terminations": ["half a plane of O, with O at 0.23 Å beneath it as cut", "half a plane of O, with 3 O at 1.53 Å and SmZr3 at 2.06 Å beneath it as cut"]}, "method": {"name": "r²SCAN on a slab", "program": "our DFT code"}, "notes": ["The cut leaves half of one plane on each side, and a face that ends in a whole plane can have very different values.", "The cut breaks 14.3 Sm–O (2.30 to 2.56 Å) and 6.1 Zr–O (2.09 Å) bonds per nm², for the two new faces together.", "The slab's two sides differ, so its energy and stress are their means, and any pair of numbers is in the order of the terminations.", "The slab is bare and stoichiometric. A learned potential (PET-OMat) chose its cut.", "The remaining notes are on the crystal's structure and ground state.", "Sm is calculated as trivalent, with its 4f electrons held in the core, so their moment and levels are left out. Its PAW file is pslibrary's, regenerated with an added f projector that was set by agreement with VASP.", "Sm's empty 4f level may really lie below the conduction band, and narrow the gap.", "The gap in r²SCAN is usually too narrow, unless a real 4f level lies inside it."], "caution": "Some of these results are doubtful; see the notes after them.", "structure": {"origin_choice": 2, "cell": {"a": 10.619}, "sites": [["Sm", "16c", 0, 0, 0], ["Zr", "16d", 0.5, 0.5, 0.5], ["O", "8a", 0.125, 0.125, 0.125], ["O", "48f", 0.4133, 0.125, 0.125]], "relaxed_in": "r²SCAN", "starting_structure": "a calculated one from the Materials Project", "slab": {"atoms": 132, "thickness_A": 18.4, "surface_cell": {"a": 7.51, "b": 13.01, "gamma": 90.0}}}, "values": {"mean_surface_energy_J_per_m2": null, "ionisation_energy_eV": null, "electron_affinity_eV": null}, "ground_state": {"method": "r²SCAN", "program": "our DFT code", "energy_above_hull_meV_per_atom": 0, "magnetic_order_without_4f_moments": "none"}, "notes_on_the_results": {"notes": ["As cut, the slab has an electric field inside, from a polar cut or from charge that passes between its sides, and it wasn't relaxed. Another termination of this face needn't have one. Such a field tilts a slab's levels, and makes its energy depend on its thickness. So its figures are unreliable, and none is given as a value.", "The remaining notes are on the crystal's structure and ground state.", "Learned potentials relaxed some other structures of this formula and put them higher, and DFT didn't calculate them, so one may still be lower."], "on_the_method": {"known_error": "None applies, since it gives no value."}}, "run_times": {"this_property": ["The learned potential PET-OMat, first guess at the structure, which DFT may not use (22 atoms): 10 s on 4 vCPUs (AMD EPYC).", "The learned potential PET-OMat, screening and relaxations of candidate slabs, 7 runs: from 10 s (at most 128 atoms) to 6.7 min (at most 128 atoms, 7 faces) on 16 vCPUs (AMD EPYC), summing to 24 min.", "Our DFT code, r²SCAN single point, 23 runs: from 20 s (66 atoms, 9 k-points, cell with vacuum) to 32 min (176 atoms, 30 k-points, cell with vacuum) on 16 vCPUs (AMD EPYC), summing to 2.9 h.", "Our DFT code, r²SCAN single point, 7 runs: from 18 s (22 atoms, 72 k-points) to 40 s (44 atoms, 24 k-points) on 4 vCPUs (AMD EPYC), summing to 3.1 min.", "Our DFT code, r²SCAN single point with band energies, 2 runs (22 atoms, bands at 1 k-point): 7 s (16 k-points) and 8 s (3×3×3 k-mesh) on 4 vCPUs (AMD EPYC).", "Our DFT code, HSE06 single point (22 atoms, 16 k-points): 21 s on 16 vCPUs (AMD EPYC).", "Together these used 53 vCPU-hours.", "These runs were for 8 cuts of its faces together."]}}